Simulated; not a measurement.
{"formula": "Ca2Ge", "space_group": "Pnma", "property": "pair of antisites", "of": {"defect": "Ca and Ge on each other's sites", "charge": 0}, "method": {"name": "r²SCAN supercell, relaxed in a fixed cell", "program": "dft", "known_error": "It wasn't checked against measurement; in our tests larger cells changed it by up to 0.52 eV, and may change it by more where the two atoms aren't neighbours or leave their sites."}, "notes": ["Two nearby atoms of unlike elements, from among Ca and Ge, were exchanged in a supercell of 72 atoms that repeats every 11.8 Å, and all atoms were relaxed in the fixed cell.", "Only the neutral defect was calculated, though in a crystal with a gap a charged one may cost less.", "An element's sites are numbered in the order in which the structure lists them."], "structure": {"cell": {"a": 7.654, "b": 4.832, "c": 9.015}, "sites": [["Ca", "4c", 0.0188, 0.25, 0.1768], ["Ca", "4c", 0.1531, 0.25, 0.5757], ["Ge", "4c", 0.2536, 0.25, 0.8966]], "relaxed_in": "r²SCAN", "starting_structure": "a calculated one from the Materials Project"}, "values": {"energy_to_exchange_two_nearby_atoms_eV": 5.07}, "ground_state": {"method": "r²SCAN", "program": "dft", "energy_above_hull_meV_per_atom": 0, "magnetic_order": "none"}, "notes_on_the_results": {"notes": ["The cheapest pair that stays exchanged is Ca1–Ge (3.10 Å), whose exchange takes 5.07 eV.", "The mean distance to the atoms that were nearest to each site goes from 3.21 to 2.84 Å with Ge on Ca1's site (1 Ca and 2 Ge) and from 3.10 to 3.35 Å with Ca on Ge's site (1 Ge and 6 Ca, which end at 2.85 to 4.10 Å). Those atoms are each site's nearest before the swap, and needn't be so afterwards. The distances that shorten by 0.4 Å or more, to under 3.6 Å, are 1 Ca–Ca from 4.60 to 3.41 Å, 4 Ca–Ge from 3.56 to 3.07 Å, 1 Ca–Ge from 4.05 to 3.17 Å, 1 Ca–Ge from 4.65 to 3.44 Å and 2 Ge–Ge from 3.26 to 2.83 Å. In all, 1 Ge and 3 Ca move by 0.6 to 1.3 Å.", "It has a moment of 2.00 μB. The crystal's gap in r²SCAN is 0.60 eV, and the swap leaves 2.0 electrons in it, about 0.2 eV above the valence band. Further filled levels lie up to about 0.1 eV above the valence band.", "A learned potential (PET-OMat) gave DFT its first guess, and found no other low minimum by pushing the atoms around this pair, leaving aside any in which it goes back. Ca1–Ge (3.26 Å), Ca2–Ge (2.99 Å), Ca2–Ge (3.07 Å) and Ca2–Ge (4.60 Å) don't count, since on relaxing one of the two atoms goes back to its own site. But the exchange of Ca2–Ge (2.99 Å) then leaves another defect, with an atom of Ge 2.6 Å from the nearest Ge site. That takes only about 3.8 eV, on the relaxation's k-points and with no further check, so the crystal may disorder more easily than its swap suggests.", "The remaining notes are on the crystal's structure and ground state.", "At its size, the gap in r²SCAN is typically 20 to 40% too narrow, by our tests, and can be under half the real one."]}, "run_times": {"this_property": ["The learned potential PET-OMat, relaxations of a supercell with an antisite pair, 2 runs (72 atoms): 57 s (1 defect position) and 74 s (4 defect positions) on 16 vCPUs (AMD EPYC).", "r²SCAN relaxation in a fixed cell, 11 runs (72 atoms, 8 k-points): from 49 s (4 steps) to 5.2 min (29 steps) on 16 vCPUs (AMD EPYC), summing to 32 min.", "r²SCAN single point, 17 runs (72 atoms, spin-polarised): from 94 s (8 k-points) to 7.0 min (36 k-points) on 16 vCPUs (AMD EPYC), summing to 46 min.", "r²SCAN single point, 2 runs (12 atoms): 10 s (48 k-points) and 23 s (216 k-points) on 4 vCPUs (AMD EPYC).", "Together these used 21 vCPU-hours.", "Its runs, timed or not, include those on the perfect crystal."]}}